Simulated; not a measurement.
{"material": "amorphous SiO₂/largely crystalline HfO₂ with an oxide layer of Sc", "family": "dipole layers between amorphous silica and largely crystalline hafnia", "design": {"dopant": "Sc", "codopant": null, "share": 50}, "added_cations_1e14_per_cm2": {"Sc": 7.26}, "method": "Learned potentials made this structure. NEP89 quenched the two films, and PET-MAD relaxed them, and then, with every mass set to 25 u, melted the middle of the stack at 5000 K, held it at 3200 K for 4.5 ps, cooled it to 1400 K in 9 ps and then to 100 K, and relaxed it. r²SCAN at 500 eV (PAW, Γ point, dipole correction) then relaxed it for up to 12 steps, towards 0.12 eV/Å. Atoms tagged 0 stayed where the potentials put them, and those tagged 2 moved as one body. The undoped stacks' and crystalline oxides' values were calculated beforehand in the DFT code, with the same PAW files. A threshold shift is the vacuum step of a blank, which is the same stack with a layer of HfO₂, less this stack's.", "check_against_measurements": "This method missed its check: for six elements, differences between mean shifts were 0.32 V off, where 0.25 was allowed and predicting no change gives 0.44. That supports a large change's direction, and not its size. The other quantities are unchecked. Measured with Sc alone, in other stacks: −0.05 V for a whole film of its oxide, with fixed charge taken out (Adachi et al., ECS Transactions 11(4), 157, 2007).", "limits": "There is no silicon channel, gate metal or fixed charge, and the layer was put at the interface by hand. The potentials have no explicit long-range electrostatics. PET-MAD's energies favour large dipoles more than r²SCAN's do, so it probably exaggerates differences between layers. The slab's free faces can set its gap. The melt's height is fixed by an assumed volume for each oxide, which the added thickness mostly repeats.", "note": "This is one small glass. Its step scatters from glass to glass by 0.6 to 1.2 V, depending on the layer, so only the mean of many is a prediction. A state's shares are as the DFT code divides it among the atoms, and another division would give other shares.", "zero_of_the_shifts": "The blank only adds HfO₂ to HfO₂, which should shift nothing, yet its vacuum step lies 0.26 ± 0.05 V from that of the stack with no layer, for an unknown cause. So the zero of these shifts is unsure by about that much, and those from the blank were mostly more negative than the measured ones. This layer's mean shift is negative from the blank and positive from the stack with no layer, so the calculation doesn't show which way it moves a threshold.", "threshold_shift_of_all_cells_V": {"mean": -0.062, "standard_error": 0.065, "cells": 127, "mean_from_the_stack_with_no_layer": 0.209}, "r2SCAN": {"vacuum_step_hafnia_less_silica_eV": -1.539, "slab_gap_eV": 4.012, "highest_filled_state_shares": {"O": 0.93, "Si": 0.0, "Hf": 0.02, "Sc": 0.05}, "lowest_empty_state_shares": {"O": 0.39, "Si": 0.0, "Hf": 0.6, "Sc": 0.0}, "threshold_shift_V": -0.163, "largest_force_left_eV_per_angstrom": 0.114, "dopants": {"Sc": {"effective_coordination_number": 4.71, "oxygen_bond_angstrom": 2.056, "share_of_its_oxygens_on_Si": 0.46, "share_of_its_oxygens_on_Hf": 0.57}}, "Si_O_Si_bridges": 41, "oxygens_on_one_Si": 13, "O_O_bonds": 0}, "structure_from_the_learned_potentials": {"cell_angstrom": [10.5, 10.5, 29.0], "elements": "O O O O O Si Si Si Si O Si Si O O O O O O O O Si Si O O Si Si O O O O Si O O Si Si O O Si O O Si Si Si Si O Si O O O O O O Si Si O O O Si O O O O O Si O O O O O Si O O Hf O Hf Hf Hf Hf O O O O O O O O O O O Hf O O O O O O O O O O O O O O Hf Hf Hf O O O O O Hf Hf Hf O O O O O Hf Hf Hf Hf Hf Hf O Hf O Hf Hf O O O O O Hf Hf O O Hf O O O O O O O O Sc O Sc Sc O O Sc Sc Sc O O O Sc Sc O", "tags": "01101001111001001110010101100011110000111111101110000111000000000011100122111121112121122122212112121221121221212121121212212222112211112122211211111111111111111111", "positions_angstrom": [[1.5, 6.109, 8.819], [10.214, 0.958, 12.524], [1.679, 9.966, 11.916], [9.453, 1.032, 5.492], [10.297, 8.122, 13.093], [4.208, 8.184, 6.498], [9.647, 2.476, 6.287], [9.258, 7.947, 11.874], [2.15, 8.86, 10.848], [3.609, 9.217, 10.337], [8.566, 4.176, 9.37], [3.072, 6.487, 8.686], [7.533, 4.379, 8.189], [8.549, 9.411, 11.682], [8.498, 3.562, 5.874], [2.8, 2.696, 7.812], [2.192, 1.546, 10.065], [10.139, 5.179, 12.793], [5.732, 7.399, 15.287], [9.347, 2.106, 7.85], [7.524, 4.675, 6.602], [8.62, 5.543, 13.206], [7.769, 8.031, 7.931], [1.605, 0.314, 14.727], [6.704, 9.218, 7.961], [0.294, 7.163, 9.18], [4.231, 6.398, 13.093], [3.265, 4.152, 5.727], [8.193, 6.123, 6.218], [9.105, 8.671, 5.691], [1.139, 4.67, 13.165], [5.659, 2.836, 12.112], [9.217, 0.734, 10.003], [5.036, 1.388, 12.543], [9.963, 10.041, 6.004], [0.976, 9.902, 5.484], [5.645, 8.907, 6.776], [2.952, 1.328, 8.676], [3.447, 1.489, 12.902], [1.636, 5.325, 14.527], [4.235, 7.105, 14.621], [3.192, 6.299, 11.814], [8.971, 0.474, 11.615], [7.263, 2.982, 11.967], [9.771, 7.335, 10.444], [2.338, 2.895, 6.255], [5.364, 0.317, 11.388], [3.684, 6.417, 10.255], [7.737, 3.425, 10.486], [3.351, 7.867, 7.851], [0.69, 3.065, 6.123], [9.98, 10.101, 7.626], [4.397, 5.188, 6.365], [4.869, 10.137, 10.026], [5.986, 9.171, 9.406], [2.218, 5.012, 11.976], [5.934, 4.643, 6.162], [2.359, 10.478, 6.1], [3.961, 5.355, 7.934], [3.424, 9.337, 5.678], [2.252, 0.192, 7.732], [2.692, 1.472, 5.505], [4.458, 0.77, 8.94], [8.807, 7.499, 6.824], [10.143, 7.243, 7.687], [4.354, 6.725, 5.751], [1.23, 8.5, 9.587], [9.897, 4.89, 9.492], [7.789, 1.466, 12.155], [9.003, 0.622, 8.408], [7.481, 0.161, 7.978], [2.24, 7.635, 11.957], [3.896, 4.938, 23.087], [5.046, 3.187, 23.512], [7.888, 8.18, 19.362], [5.281, 6.787, 17.331], [0.122, 7.068, 18.002], [0.545, 10.236, 18.089], [10.296, 3.196, 23.516], [1.374, 10.297, 19.867], [1.673, 8.494, 17.837], [3.501, 4.177, 17.886], [2.604, 3.194, 23.462], [6.26, 5.026, 17.724], [5.366, 4.938, 21.698], [9.198, 3.336, 19.677], [8.312, 5.826, 14.762], [5.365, 8.44, 21.695], [10.292, 10.195, 23.51], [5.404, 10.477, 18.266], [7.85, 10.194, 23.461], [7.892, 8.444, 21.504], [5.367, 1.441, 21.693], [4.597, 1.826, 18.671], [2.601, 10.191, 23.458], [9.658, 8.914, 18.768], [8.84, 4.284, 17.433], [2.645, 1.446, 21.503], [3.936, 10.18, 19.727], [2.643, 8.445, 21.498], [4.585, 8.61, 17.956], [5.043, 10.19, 23.508], [5.04, 6.688, 23.51], [3.577, 2.787, 15.666], [3.596, 0.973, 15.032], [1.231, 10.196, 21.985], [2.826, 1.41, 19.402], [7.894, 4.942, 21.506], [10.292, 6.692, 23.512], [0.701, 3.034, 16.176], [7.849, 6.697, 23.461], [4.946, 0.339, 16.361], [6.484, 3.19, 21.986], [8.033, 1.656, 19.387], [1.234, 3.197, 21.987], [3.935, 6.527, 19.05], [6.668, 6.628, 19.9], [7.896, 1.446, 21.505], [6.951, 10.129, 19.74], [7.853, 3.194, 23.463], [2.548, 5.082, 19.348], [3.894, 8.439, 23.084], [9.144, 8.443, 23.089], [7.752, 4.877, 19.232], [6.48, 6.69, 21.986], [9.147, 4.942, 23.09], [2.6, 6.695, 23.454], [3.899, 1.44, 23.086], [1.486, 6.808, 19.858], [10.498, 3.298, 18.047], [6.482, 10.191, 21.986], [0.115, 8.445, 21.699], [7.014, 1.264, 17.703], [6.69, 3.159, 19.819], [8.742, 2.158, 15.09], [1.076, 5.174, 17.845], [9.148, 1.445, 23.09], [3.042, 8.354, 19.345], [0.117, 1.449, 21.699], [2.645, 4.94, 21.501], [1.229, 6.694, 21.983], [9.771, 1.313, 18.238], [3.803, 6.122, 15.927], [0.115, 4.944, 21.697], [7.095, 7.882, 17.525], [1.068, 3.035, 13.242], [1.579, 3.162, 19.709], [9.113, 6.454, 19.196], [9.84, 7.56, 16.347], [0.105, 1.822, 14.597], [5.51, 0.884, 14.002], [7.974, 7.918, 15.616], [5.172, 3.206, 17.277], [8.136, 6.826, 12.34], [7.779, 4.124, 12.994], [7.999, 3.953, 15.614], [1.49, 8.934, 13.708], [2.385, 4.391, 16.081], [3.258, 8.401, 14.513], [7.965, 9.795, 15.35], [6.33, 3.05, 15.709], [1.647, 1.496, 11.901], [7.016, 0.978, 15.515], [2.029, 1.004, 17.646]]}, "structure_after_r2SCAN": {"cell_angstrom": [10.5, 10.5, 29.0], "elements": "O O O O O Si Si Si Si O Si Si O O O O O O O O Si Si O O Si Si O O O O Si O O Si Si O O Si O O Si Si Si Si O Si O O O O O O Si Si O O O Si O O O O O Si O O O O O Si O O Hf O Hf Hf Hf Hf O O O O O O O O O O O Hf O O O O O O O O O O O O O O Hf Hf Hf O O O O O Hf Hf Hf O O O O O Hf Hf Hf Hf Hf Hf O Hf O Hf Hf O O O O O Hf Hf O O Hf O O O O O O O O Sc O Sc Sc O O Sc Sc Sc O O O Sc Sc O", "tags": "01101001111001001110010101100011110000111111101110000111000000000011100122111121112121122122212112121221121221212121121212212222112211112122211211111111111111111111", "positions_angstrom": [[1.5, 6.109, 8.819], [10.067, 0.734, 12.496], [1.63, 9.89, 11.903], [9.453, 1.032, 5.492], [10.119, 7.976, 12.975], [4.208, 8.184, 6.498], [9.647, 2.476, 6.287], [9.123, 7.773, 11.736], [2.09, 8.823, 10.812], [3.532, 9.138, 10.24], [8.522, 3.869, 9.333], [3.072, 6.487, 8.686], [7.533, 4.379, 8.189], [8.438, 9.242, 11.472], [8.498, 3.562, 5.874], [2.8, 2.696, 7.812], [2.17, 1.505, 10.048], [9.966, 5.091, 12.707], [5.515, 7.178, 15.186], [9.347, 2.106, 7.85], [7.524, 4.675, 6.602], [8.422, 5.388, 13.038], [7.769, 8.031, 7.931], [1.363, 0.1, 14.633], [6.704, 9.218, 7.961], [0.311, 7.191, 9.147], [4.049, 6.222, 13.033], [3.265, 4.152, 5.727], [8.193, 6.123, 6.218], [9.105, 8.671, 5.691], [0.95, 4.544, 13.04], [5.496, 2.681, 12.052], [9.226, 0.703, 9.993], [4.831, 1.265, 12.499], [9.963, 10.041, 6.004], [0.976, 9.902, 5.484], [5.645, 8.907, 6.776], [2.952, 1.328, 8.676], [3.246, 1.4, 12.843], [1.458, 5.147, 14.422], [4.017, 6.91, 14.552], [3.04, 6.183, 11.746], [8.846, 0.306, 11.546], [7.093, 2.77, 11.814], [9.742, 7.129, 10.36], [2.338, 2.895, 6.255], [5.217, 0.18, 11.386], [3.657, 6.35, 10.243], [7.489, 3.107, 10.287], [3.351, 7.867, 7.851], [0.69, 3.065, 6.123], [9.98, 10.101, 7.626], [4.397, 5.188, 6.365], [4.797, 10.069, 9.981], [5.954, 9.138, 9.384], [2.03, 4.919, 11.86], [5.934, 4.643, 6.162], [2.359, 10.478, 6.1], [3.961, 5.355, 7.934], [3.424, 9.337, 5.678], [2.252, 0.192, 7.732], [2.692, 1.472, 5.505], [4.458, 0.77, 8.94], [8.807, 7.499, 6.824], [10.143, 7.243, 7.687], [4.354, 6.725, 5.751], [1.12, 8.559, 9.565], [9.921, 4.339, 9.672], [7.64, 1.269, 12.077], [9.003, 0.622, 8.408], [7.481, 0.161, 7.978], [2.115, 7.541, 11.852], [3.593, 4.598, 22.857], [4.743, 2.847, 23.282], [7.651, 7.874, 19.166], [5.045, 6.495, 17.241], [-0.146, 6.726, 17.783], [0.268, 9.886, 17.806], [9.993, 2.857, 23.286], [1.1, 9.941, 19.615], [1.388, 8.153, 17.586], [3.337, 3.93, 17.741], [2.301, 2.855, 23.233], [6.088, 4.734, 17.484], [5.064, 4.598, 21.468], [8.939, 3.002, 19.462], [8.024, 5.648, 14.579], [5.062, 8.1, 21.465], [9.99, 9.856, 23.281], [5.137, 10.13, 18.08], [7.548, 9.854, 23.231], [7.59, 8.104, 21.274], [5.064, 1.102, 21.463], [4.316, 1.478, 18.475], [2.298, 9.852, 23.228], [9.408, 8.619, 18.602], [8.651, 4.027, 17.232], [2.342, 1.107, 21.273], [3.67, 9.852, 19.548], [2.34, 8.106, 21.269], [4.252, 8.307, 17.749], [4.74, 9.851, 23.278], [4.738, 6.349, 23.28], [3.398, 2.519, 15.589], [3.362, 0.72, 14.932], [0.928, 9.857, 21.755], [2.544, 1.058, 19.181], [7.591, 4.603, 21.276], [9.989, 6.353, 23.282], [0.545, 2.766, 16.007], [7.546, 6.357, 23.231], [4.697, 0.013, 16.198], [6.182, 2.851, 21.756], [7.778, 1.322, 19.168], [0.932, 2.857, 21.757], [3.663, 6.247, 18.922], [6.387, 6.306, 19.654], [7.593, 1.106, 21.275], [6.682, 9.818, 19.544], [7.55, 2.854, 23.233], [2.288, 4.781, 19.147], [3.591, 8.1, 22.854], [8.841, 8.104, 22.859], [7.517, 4.556, 19.014], [6.178, 6.35, 21.757], [8.844, 4.603, 22.86], [2.297, 6.356, 23.224], [3.596, 1.1, 22.857], [1.186, 6.492, 19.64], [10.259, 2.964, 17.839], [6.179, 9.852, 21.756], [-0.187, 8.106, 21.469], [6.748, 0.958, 17.506], [6.419, 2.834, 19.57], [8.526, 1.976, 14.968], [0.86, 4.865, 17.63], [8.845, 1.106, 22.86], [2.728, 8.063, 19.128], [-0.186, 1.109, 21.47], [2.342, 4.6, 21.271], [0.927, 6.354, 21.753], [9.51, 0.99, 18.0], [3.594, 5.89, 15.825], [-0.188, 4.605, 21.467], [6.796, 7.698, 17.37], [0.843, 2.913, 13.112], [1.309, 2.834, 19.473], [8.849, 6.149, 19.0], [9.532, 7.325, 16.189], [-0.122, 1.625, 14.447], [5.288, 0.687, 13.922], [7.67, 7.696, 15.442], [4.975, 2.891, 17.143], [7.967, 6.674, 12.157], [7.654, 3.941, 12.785], [7.725, 3.768, 15.442], [1.297, 8.768, 13.623], [2.197, 4.133, 15.935], [3.046, 8.209, 14.452], [7.776, 9.564, 15.151], [6.107, 2.779, 15.551], [1.47, 1.411, 11.815], [6.828, 0.748, 15.355], [1.769, 0.662, 17.42]]}, "run_times": ["melt and quench of 2 cells with the learned potential PET-MAD, 64 runs (164 atoms): 3,988 to 5,623 s each on 4 vCPUs (AMD EPYC).", "r²SCAN relaxation, 127 runs (164 atoms): 100 to 1,087 s each on 16 vCPUs (AMD EPYC, Intel Xeon).", "HSE06 single point, 4 runs (164 atoms): 388 to 533 s each on 16 vCPUs (AMD EPYC)."]}